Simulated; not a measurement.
{"formula": "Nb6RhAl", "space_group": "Pm-3", "property": "orbital make-up of the electronic states", "method": {"name": "r²SCAN, with Löwdin's projections of the states", "program": "our DFT code", "known_error": "In our tests on 61 crystals, our DFT code and VASP agreed within 0.05 eV on a centre and 1 point on a share nine times in ten, but another choice of orbitals often changes a share by 10 to 60% of itself, and typically moves a centre by 0.1 eV, or by 0.3 for an early metal's d and 0.7 for a metal's p."}, "notes": ["Our DFT code projects the states on free atoms' orbitals, made orthogonal by Löwdin's method, and our own script averages over energy, so counts and shares are approximate.", "A shell's centre is the mean energy of the middle 80% of its filled states, over all its element's atoms, and its marks are the means around their 10% and 90% points. Its count includes its share of the bonds, so a formally empty shell has one too.", "Energies are from the Fermi level, and states are counted down to −12 eV, or −17 for Nb 4d and Al 3p. A shell may have gaps between its marks, so its centre is a mean and needn't be a level. Weight in a distant band can pull a mark far out, and the centre too.", "Densities of states are of both spins, and are converged to about 5%, except beside narrow peaks and in dips. Those at the Fermi level are averaged over about 0.1 eV, so beside a steep edge they take in its tail.", "The rest of the states lies in shells that aren't named, such as most elements' outer s, or in no orbital, as between the atoms. Most metals' empty p shells aren't projected on, so their neighbours' counts and shares take in part of that weight."], "structure": {"cell": {"a": 5.161}, "sites": [["Nb", "6f", 0.247, 0, 0.5], ["Rh", "1a", 0, 0, 0], ["Al", "1b", 0.5, 0.5, 0.5]], "relaxed_in": "r²SCAN", "starting_structure": "a calculated one from the Alexandria database"}, "values": {"filled_shells": {"Nb 4d": {"electrons_per_atom": 4.2, "centre_eV": -2.2, "lower_mark_eV": -4.3, "upper_mark_eV": -0.6}, "Rh 4d": {"electrons_per_atom": 8.1, "centre_eV": -3.37, "lower_mark_eV": -4.3, "upper_mark_eV": -1.7}, "Al 3p": {"electrons_per_atom": 2.2, "centre_eV": -2.85, "lower_mark_eV": -4.6, "upper_mark_eV": -1.1}}, "states_at_the_fermi_level_per_eV_per_atom": 0.95, "mean_states_per_eV_per_atom_in_ranges_from_the_fermi_level": {"−1.5 to 0 eV": 0.88, "−0.3 to 0 eV": 0.73, "0 to 0.3 eV": 1.48, "0 to 1.5 eV": 0.81}, "shares_at_the_fermi_level_percent": {"Nb 4d": 81, "Rh 4d": 6, "Al 3p": 3, "the rest": 10}, "states_at_the_fermi_level_per_eV_per_atom_of_its_element": {"Nb 4d": 1.03, "Rh 4d": 0.47, "Al 3p": 0.19}}, "ground_state": {"method": "r²SCAN", "program": "our DFT code", "energy_above_hull_meV_per_atom": 12, "magnetic_order": "none"}, "notes_on_the_results": {"notes": ["Within 1.5 eV of the Fermi level the density of states, per eV and atom and averaged over about 0.1 eV, is highest (1.61) at +0.15 eV. It stays above half of that from −0.03 to +0.58 eV. Within 1.5 eV of the Fermi level it is lowest (0.41) at +1.25 eV."]}, "run_times": {"this_property": ["Our DFT code, r²SCAN single point with density of states (8 atoms, 7×7×7 k-mesh, 13×13×13 k-mesh for the density of states): 21 s on 4 vCPUs (AMD EPYC)."]}}